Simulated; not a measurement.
{"formula": "C6H8MnO4", "space_group": "C2/c", "property": "magnetocrystalline anisotropy and orbital moments", "method": {"name": "r²SCAN with spin–orbit coupling, in the projected form, by second variation", "program": "dft", "known_error": "On insulators with first-row d³ or high-spin d⁵ ions in our tests, it missed the measured anisotropy by up to 0.35 meV per magnetic atom. On eight of those in the DFT code, second variation missed by up to 0.13 meV, which was half of that crystal's measured value, and gave the wrong sign for one with a tiny anisotropy. r²SCAN has no unique form for spins that can tilt. On 60 random magnets with small cells, in the DFT code but with older PAW data and coarser k-meshes, the spin–orbit part in its multicollinear form, which we trust less, differed from the projected form's by a median of 21%, and had the other sign for 6. In the projected form, second variation came within 10% of self-consistent runs for 56 of the 58 of those that had both."}, "notes": ["The anisotropy is for 0 K, and includes the dipolar energy.", "The remaining notes are on the crystal's structure and ground state.", "Without a U, the gap in r²SCAN+rVV10 of a compound with moments on an open d shell can be several times too narrow.", "r²SCAN+rVV10 can choose the wrong magnetic order, or give one to a crystal that really has none."], "caution": "Some of these results are doubtful; see the notes after them.", "structure": {"cell": {"a": 13.629, "b": 11.492, "c": 4.813, "beta": 108.81}, "sites": [["Mn", "4e", 0, 0.0762, 0.25], ["H", "8f", 0.0836, 0.3465, 0.1452], ["H", "8f", 0.1204, 0.3968, 0.8443], ["H", "8f", 0.2029, 0.4196, 0.2097], ["H", "8f", 0.2296, 0.2041, 0.2738], ["C", "8f", 0.1271, 0.1589, 0.8539], ["C", "8f", 0.149, 0.3585, 0.0635], ["C", "8f", 0.2032, 0.2425, 0.0546], ["O", "8f", 0.0987, 0.0708, 0.9711], ["O", "8f", 0.0957, 0.1801, 0.5837]], "relaxed_in": "r²SCAN+rVV10", "starting_structure": "a measured one from the Crystallography Open Database"}, "values": {"anisotropy_constant_MJ_per_m3": 0.068, "anisotropy_energy_meV_per_magnetic_atom": 0.076, "easy_axis": "[1 0 0.89]", "hard_axis": "[0 0 1]", "direction_is_clear_of_the_known_error": false}, "ground_state": {"method": "r²SCAN+rVV10", "program": "dft", "energy_above_hull_meV_per_atom": 103, "magnetic_order": "antiferromagnetic"}, "notes_on_the_results": {"notes": ["In the calculated order, spins are opposed in all of the Mn–Mn pairs at 2.98 Å. The real crystal's pattern can be another.", "Spin–orbit coupling is added to the collinear state by second variation. In r²SCAN the spin moments within atomic spheres are Mn ±4.12 μB. Without spin–orbit coupling, and on a rough k-mesh, the gap is about 3.2 eV.", "The easiest direction comes out as [1 0 0.89]. Spins along b cost 0.076 meV per magnetic atom more, and along [0 0 1], the hardest, 0.107. The barrier between the first two is K = 0.068 MJ/m³. In our tests on insulators semilocal functionals have missed by as much as this K, so which direction is easiest is in some doubt.", "In meV per magnetic atom, the energy along b less that along [1 0 0.89] is made of +0.029 from spin–orbit coupling in second variation and +0.047 from the dipolar fields between the atoms (without a sample's shape). Half the change in each element's spin–orbit energy is Mn +0.031, H +0.000, C +0.000, O −0.001. That splits what two elements cause together equally between them, and would add up to the first part if second order were exact.", "Orbital moments projected on orthogonalised (Löwdin) atomic orbitals are all under 0.002 μB.", "The dipolar part is summed over the spin density of the run without spin–orbit coupling. It leaves out each atom's field on itself, taking an atom to be all the points that lie nearest to it. With touching spheres as the atoms, it would be +0.043 meV per magnetic atom, in place of +0.047.", "In its projected form, r²SCAN sees the spin density only along the direction that is being tested, so a tilt of the spins away from that direction has no exchange field.", "The finest k-mesh has 192 points, with a smearing of 0.05 eV. The directions are compared by their free energies at that smearing. The PAW data and the cutoff, of 594 eV, are the defaults of the DFT code."]}, "run_times": {"this_property": ["r²SCAN single point (38 atoms, 24 k-points, spin-polarised): 24 s on 4 vCPUs (Intel Xeon).", "NumPy and SciPy, dipolar sum over the spin density: 33 s on 4 vCPUs (Intel Xeon).", "r²SCAN single point with force-theorem magnetic anisotropy, continued from the converged state, 2 runs (38 atoms, 24 k-points, spin-polarised): 66 s and 3.4 min (192-point k-mesh for the non-self-consistent bands) on 4 vCPUs (Intel Xeon).", "Together these used 22 vCPU-minutes."]}}